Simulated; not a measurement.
{"film": "amorphous Ga–Zn oxide (Ga:Zn = 2:1)", "defect": "one added H", "method": "Plane-wave PAW DFT in VASP 6.6.1, with the potentials In_d, Ga_d_GW, Zn, O and H, at 450 eV, in a periodic amorphous cell of about 72 metal atoms, made self-consistent at the one k-point (¼, ¼, ¼). Each run begins with a rough one in PBEsol, which in a charged cell gives a BRMIX warning, as it starts from neutral atoms. Every run is a single point at a structure that r²SCAN relaxed in our DFT code, in a cell that a learned potential had quenched. A defect's structure is a minimum from a search about one site. It needn't be the lowest there, nor its charge the stable one. The cell has one defect for about 100 O, and a uniform background cancels any charge. Its O are matched to the perfect film's by the least movement, which also names any vacant site, and a distance from the defect is from the nearest of that site and its H. r²SCAN and LAK are meta-GGAs, and HSE06 is a screened hybrid. A hyperfine coupling, as ESR or ENDOR sees it, is between the cell's one unpaired electron and a nucleus, with the atoms at rest, scalar relativity and no spin–orbit coupling. It has an isotropic (Fermi contact) part and a dipolar one, and its principal values include both. The core's polarisation is included for O, and left out for the metals. The nuclear g-factors are 5.586 for ¹H, −0.758 for ¹⁷O, 1.231 for ¹¹⁵In, 1.344 for ⁶⁹Ga and 0.350 for ⁶⁷Zn, from PySCF's table. An atom's spin is that within its own sphere, so the atoms' spins add up to less than one, and H's small sphere holds only about 37% of a neutral H atom's. The spread is the share of the atoms over which the spin lies, by the participation ratio of their spins' sizes. The pattern's standard deviation is that in field of all the ESR lines together, resolved splittings included, from the couplings of all the cell's In, Ga and H, taken as those isotopes, over all directions, at a g of 2 and in a much greater field. It isn't one line's width, and where one nucleus gives most of it, ESR may see separate lines. In, Ga and Zn count as bonded to O within 2.65, 2.35 and 2.5 Å, and to H within 2.45, 2.2 and 2.25, and H to O within 1.3. Sites with no such form, which can be most of them, give no value. Two sites that lead to one form count once, and a quantity is over those that have it in all its methods.", "film's_making": "The film is modelled by 8 cubic, periodic and stoichiometric cells of 168 atoms, with no surface and no hydrogen of their own. A learned potential cooled each from a melt, at 10 K/ps from 1,900 to 700 K, at no pressure. r²SCAN relaxed the cells to zero pressure, though a cube keeps a shear stress of about 1 GPa, and aged them: it put a vacancy (neutral, and +2) or a proton at each O, or a hydride beside each metal atom, relaxed, undid that and relaxed again, and kept any form that was over 0.04 eV lower with no O–O or metal–metal bond. A wider search can still find lower ones. A sputtered or ALD film isn't made so, and its structure may differ.", "known_errors": "Such a form is almost never the stable one, and many sites have none. Of about 2,100, 99% lay over the mean of the two neighbouring charges in HSE06, and a neutral H atom by 1.7 to 3.2 eV. In eight small radicals in r²SCAN, each element's largest principal values were on average within 3% of those of PySCF with all electrons. In another, whose spin lies in a p orbital of O, r²SCAN's isotropic part there was 50% too large, and HSE06's 4%. At a Zn with spin in its d shell, the core's term that is left out can exceed the isotropic coupling. In six defects' cells in r²SCAN, four k-points moved the largest isotropic coupling by at most 3%, though in three the gap closed, so a larger cell, which wasn't tried, might not hold the electron so. LAK's and HSE06's values are at r²SCAN's structure, and would differ at their own. No second code has repeated a film.", "lab_check": "Against the largest principal values at ten nuclei, of interstitial Zn in ZnSe, H in CaF₂, muonium in MgO and the radicals ZnH, GaO and InO, HSE06's median miss was 5%, with eight within 30%, which passes our bars of 15% and three quarters. r²SCAN's was 5%, and LAK's 6%. But the only Ga and In among them, in GaO and InO, were 46 and 68% too small in HSE06, 30 and 44% in r²SCAN, and 10 and 12% in LAK. We found no measured coupling of a vacancy, or in a film.", "summary_of": "Hyperfine couplings", "density_g/cm³": 5.08, "cells": 3, "the standard deviation of the whole ESR pattern at charge 0 (with a neutral H atom or a hole on O), in mT": {"values": 4, "how_many_of_those_are_of_a_form_that": {"relaxes to another structure in HSE06": 1}, "mean": {"r²SCAN": 14.7, "LAK": 14.5, "HSE06": 16.2}, "standard_deviation": {"r²SCAN": 4.6, "LAK": 4.6, "HSE06": 4.5}, "most": {"r²SCAN": 17.3, "LAK": 17.0, "HSE06": 18.7}}, "¹H's isotropic coupling at an H that isn't a hydroxyl's at charge 0 (with a neutral H atom or a hole on O), in MHz": {"values": 4, "how_many_of_those_are_of_a_form_that": {"relaxes to another structure in HSE06": 1}, "mean": {"r²SCAN": 811, "LAK": 799, "HSE06": 891}, "standard_deviation": {"r²SCAN": 251, "LAK": 252, "HSE06": 246}, "most": {"r²SCAN": 968, "LAK": 953, "HSE06": 1041}}, "⁶⁷Zn's isotropic coupling at the metal with the most spin at charge 0 (with a neutral H atom or a hole on O), in MHz": {"values": 4, "how_many_of_those_are_of_a_form_that": {"relaxes to another structure in HSE06": 1}, "mean": {"r²SCAN": -58, "LAK": -60, "HSE06": -60}, "standard_deviation": {"r²SCAN": 18, "LAK": 19, "HSE06": 20}, "least": {"r²SCAN": -82, "LAK": -87}, "most": {"r²SCAN": -44, "LAK": -46, "HSE06": -42}}}